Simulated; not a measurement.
{"formula": "ScZr2TiBi2", "space_group": "I4mm", "property": "orbital make-up of the electronic states", "method": {"name": "r²SCAN, with Löwdin's projections of the states", "program": "our DFT code", "known_error": "In our tests on 61 crystals, our DFT code and VASP agreed within 0.05 eV on a centre and 1 point on a share nine times in ten, but another choice of orbitals often changes a share by 10 to 60% of itself, and typically moves a centre by 0.1 eV, or by 0.3 for an early metal's d and 0.7 for a metal's p."}, "notes": ["Our DFT code projects the states on free atoms' orbitals, made orthogonal by Löwdin's method, and our own script averages over energy, so counts and shares are approximate.", "A shell's centre is the mean energy of the middle 80% of its filled states, over all its element's atoms, and its marks are the means around their 10% and 90% points. Its count includes its share of the bonds, so a formally empty shell has one too.", "Energies are from the Fermi level, and states are counted down to −17 eV. A shell may have gaps between its marks, so its centre is a mean and needn't be a level. Weight in a distant band can pull a mark far out, and the centre too.", "Densities of states are of both spins, and are converged to about 5%, except beside narrow peaks and in dips. Those at the Fermi level are averaged over about 0.1 eV, so beside a steep edge they take in its tail.", "The rest of the states lies in shells that aren't named, such as most elements' outer s, or in no orbital, as between the atoms. Most metals' empty p shells aren't projected on, so their neighbours' counts and shares take in part of that weight.", "The d shell of Sc is wide enough to take in part of the neighbours' states, so its weight in the filled states and at the Fermi level can be too high.", "These states are calculated without spin–orbit coupling, which would split Bi 6p.", "The remaining notes are on the crystal's structure and ground state.", "r²SCAN can give a metal moments that are too large, or that the real one lacks, and can choose the wrong order."], "structure": {"cell": {"a": 4.269, "c": 15.657}, "sites": [["Sc", "2a", 0, 0, 0], ["Zr", "4b", 0, 0.5, 0.172], ["Ti", "2a", 0, 0, 0.3266], ["Bi", "2a", 0, 0, 0.5225], ["Bi", "2a", 0, 0, 0.8144]], "relaxed_in": "r²SCAN", "starting_structure": "a calculated one from the Open Quantum Materials Database"}, "values": {"filled_shells": {"Sc 3d": {"electrons_per_atom": 1.8, "centre_eV": -1.87, "lower_mark_eV": -5.6, "upper_mark_eV": -0.2}, "Zr 4d": {"electrons_per_atom": 3.2, "centre_eV": -1.51, "lower_mark_eV": -4.1, "upper_mark_eV": -0.3}, "Ti 3d": {"electrons_per_atom": 2.9, "centre_eV": -1.17, "lower_mark_eV": -3.4, "upper_mark_eV": -0.2}, "Bi 6s": {"electrons_per_atom": 1.6, "centre_eV": -11.64, "lower_mark_eV": -12.1, "upper_mark_eV": -10.3}, "Bi 6p": {"electrons_per_atom": 3.8, "centre_eV": -3.34, "lower_mark_eV": -4.8, "upper_mark_eV": -1.9}}, "states_at_the_fermi_level_per_eV_per_atom": 0.82, "mean_states_per_eV_per_atom_in_ranges_from_the_fermi_level": {"−1.5 to 0 eV": 0.86, "−0.3 to 0 eV": 0.93, "0 to 0.3 eV": 0.82, "0 to 1.5 eV": 0.82}, "shares_at_the_fermi_level_percent": {"Zr 4d": 45, "Ti 3d": 24, "Sc 3d": 19, "Bi 6p": 4, "the rest": 7}, "states_at_the_fermi_level_per_eV_per_atom_of_its_element": {"Sc 3d": 0.95, "Zr 4d": 1.11, "Ti 3d": 1.16, "Bi 6s": 0.007, "Bi 6p": 0.11}}, "ground_state": {"method": "r²SCAN", "program": "our DFT code", "energy_above_hull_meV_per_atom": 85, "magnetic_order": "antiferromagnetic"}, "notes_on_the_results": {"notes": ["Within 1.5 eV of the Fermi level the density of states, per eV and atom and averaged over about 0.1 eV, is highest (1.53) at the upper end of that range. Within 1.5 eV of the Fermi level it is lowest (0.48) at the lower end of that range."]}, "run_times": {"this_property": ["Our DFT code, r²SCAN single point with density of states (12 atoms, 294 k-points, 1,584-point k-mesh for the density of states, spin-polarised): 4.7 min on 16 vCPUs (Intel Xeon)."]}}